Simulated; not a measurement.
{"formula": "CoGa(BO3)2", "space_group": "R-3", "property": "relaxed structure and formation energy", "method": {"name": "r²SCAN+U (U = 2.3 eV on Co)", "program": "dft", "known_error": "On oxides and halides with a U in our tests, it missed measured formation enthalpies by 0.03 eV per atom and volumes by 1% on average. Its competing phases and elements may have used any of our builds. Put on one zero, their energies agreed within 0.13 meV per atom in nine of ten, but about one magnetic run in fifty ended in another state."}, "notes": ["The hull is built from a list of measured and predicted phases of these elements, in the same method. Most of those were relaxed by a learned potential and then loosely by DFT, which in a few left the potential's cell as it was.", "The energies of the metals with a U, and of O₂, F₂ and Cl₂, each have a shift that is fitted to measured formation enthalpies.", "Our list of phases has no other structure of this formula, so none was compared.", "In a compound of low-spin Fe, Co or Ni without moments, the gap in r²SCAN+U can be too wide as well as too narrow."], "values": {"formation_energy_eV_per_atom": -2.154, "energy_above_hull_meV_per_atom": 29, "band_gap_eV": 2.83, "gap_is_direct": false, "least_direct_gap_eV": 2.89, "density_g_per_cm3": 4.98, "volume_Å3_per_atom": 8.21, "magnetic_order": "none", "dimensions_of_bonding": 3, "is_polar": false, "nearest_neighbours_Å": {"B–O": 1.37, "Co–O": 1.93, "Ga–O": 1.99}, "neighbours": {"Co": "6 O at 1.93 Å [CoO₆ octahedron]", "Ga": "6 O at 1.99 Å [GaO₆ octahedron]", "B": "3 O at 1.37 Å", "O": "1 B at 1.37 Å, 1 Co at 1.93 Å and 1 Ga at 1.99 Å"}, "shortest_distances_of_other_pairs_Å": {"Co–Ga": 3.49}, "lowest_mixture_of_other_formulas": [{"formula": "GaBO3", "space_group": "R-3c", "share_of_atoms": 0.5, "formation_energy_eV_per_atom": -2.432, "structure_is_from": "the Materials Project"}, {"formula": "CoB4O7", "space_group": "Pbca", "share_of_atoms": 0.3, "formation_energy_eV_per_atom": -2.457, "structure_is_from": "the Materials Project"}, {"formula": "Co3O4", "space_group": "Fd-3m", "share_of_atoms": 0.175, "formation_energy_eV_per_atom": -1.309, "structure_is_from": "the Materials Project"}, {"formula": "O2", "share_of_atoms": 0.025}], "energy_above_that_mixture_meV_per_atom": 29}, "structure": {"cell": {"a": 4.515, "c": 13.955}, "sites": [["Co", "3a", 0, 0, 0], ["Ga", "3b", 0, 0, 0.5], ["B", "6c", 0, 0, 0.2535], ["O", "18f", 0.0064, 0.3076, 0.7482]], "relaxed_in": "r²SCAN+U (U = 2.3 eV on Co)", "before_relaxation": {"source": "a calculated one from the Alexandria database", "space_group": "P-1", "cell": {"a": 4.558, "b": 4.598, "c": 5.424, "alpha": 89.51, "beta": 65.5, "gamma": 61.93}, "sites": [["Co", "1a", 0, 0, 0], ["Ga", "1g", 0, 0.5, 0.5], ["B", "2i", 0.4876, 0.7593, 0.2464], ["O", "2i", 0.1961, 0.055, 0.243], ["O", "2i", 0.2071, 0.2377, 0.7552], ["O", "2i", 0.4781, 0.4661, 0.2592]]}}, "notes_on_the_results": {"notes": ["DFT reaches this structure both by itself and after a learned potential has taken the relaxation's first steps. No distortion of lower symmetry was looked for, except any that an order of spins or orbitals brings, so the crystal may be unstable against one.", "The crystal's relaxation began in space group P-1 with 10 atoms in the primitive cell, and ended within 0.03 Å of the higher symmetry of space group R-3.", "Through its 6 O, Co shares corners with 6 Ga and 6 B. Through its 6 O, Ga shares corners with 6 Co and 6 B. Through its 3 O, B shares corners with 3 Co and 3 Ga.", "The formation energy is relative to Co's fitted energy, α-Ga, α-rhombohedral B and O₂'s fitted energy.", "This is the lowest state found from five collinear starts. With the two compared states relaxed and with the full k-points, this state lies 135 meV per Co below parallel spins. Of the final runs with clear moments, the lowest is antiferromagnetic, with moments of up to 3.1 μB, and lies 130 meV per Co above the ground state.", "Occupations of the d shells' natural orbitals, out of 1 for each spin, with U = 2.3 eV on Co: Co, 1.00 × 3, 0.31 × 2 in both spins.", "A run that starts from free atoms' orbitals, with high parallel spins, ends instead in another insulating state with moments of 3.0 μB. That lies 47 meV per atom above the lowest state that a search of the orbitals finds, with both on a starting guess that a learned potential had relaxed and DFT hadn't.", "The band gap is indirect, from a point near k = (0.48, −0.12, 0.64) to a point near k = (0.41, −0.3, 1.08). The least direct gap lies at a point near k = (0.44, −0.22, 0.79). Here k is in the reciprocal axes of the conventional cell."]}, "run_times": {"relaxation_and_ground_state": ["The learned potential PET-OMat, first guess at the structure, which DFT may not use (10 atoms): 11 s on 4 vCPUs (Intel Xeon).", "r²SCAN+U single point, 21 runs: from 6 s (10 atoms, 100 k-points, light settings) to 37 s (10 atoms, 100 k-points, spin-polarised) on 4 vCPUs (Intel Xeon), summing to 6.1 min.", "r²SCAN+U single point, 7 runs (spin-polarised): from 7 s (10 atoms, 210 k-points, light settings) to 17 s (20 atoms, 224 k-points) on 16 vCPUs (AMD EPYC), summing to 78 s.", "r²SCAN+U search for the lowest filling of the orbitals, 3 runs (10 atoms, spin-polarised, light settings): from 43 s (3×3×3 k-mesh) to 2.1 min (48 k-points) on 4 vCPUs (Intel Xeon), summing to 3.6 min.", "r²SCAN+U relaxation, 10 runs: from 10 s (10 atoms, 100 k-points, 8 steps) to 22 s (20 atoms, 60 k-points, spin-polarised, 7 steps) on 16 vCPUs (AMD EPYC), summing to 3.0 min.", "r²SCAN+U single point with band energies, 2 runs (10 atoms, 448 k-points): 8 s (bands at 375 k-points) and 10 s (bands at 130 k-points) on 16 vCPUs (AMD EPYC).", "Together these used 1.9 vCPU-hours."]}}